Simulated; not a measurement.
{"formula": "ZnPo", "space_group": "P6_3mc", "property": "spin–orbit splittings at the band edges", "method": {"name": "r²SCAN with spin–orbit coupling", "program": "dft", "known_error": "In our tests on 11 semiconductors with no atom heavier than tellurium, r²SCAN's split-off energies were typically 5% under the measured ones (in Carrier and Wei, arXiv:cond-mat/0403409), while its gaps are usually too narrow, and its spin splittings have had only one test against measurement (Sakano et al., arXiv:1205.3005)."}, "notes": ["The bands, and so the gap, were made self-consistent with spin–orbit coupling, with no atom moved.", "The remaining notes are on the crystal's structure and ground state.", "Nearly all the compounds of Po from which the hull is built are copies of like elements' compounds, so a missing competing phase is likelier than usual.", "Without spin–orbit coupling, the gap in r²SCAN+rVV10 of a compound of Pb, Bi or Po can be far wider than the real one, as it is in PbTe and Bi₂Te₃.", "With spin–orbit coupling a gap in r²SCAN+rVV10 is usually too narrow, so it needn't be nearer the real one than the gap without."], "values": {"r²SCAN_gap_without_the_coupling_eV": 0.22, "r²SCAN_gap_with_the_coupling_eV": 0.0}, "structure": {"cell": {"a": 4.433, "c": 7.305}, "sites": [["Zn", "2b", "1/3", "2/3", 0], ["Po", "2b", "1/3", "2/3", 0.3734]], "relaxed_in": "r²SCAN+rVV10", "starting_structure": "a guess, made by putting other elements into another crystal's structure, with its cell estimated from like compounds, by learned potentials and a fit to DFT's volumes"}, "ground_state": {"method": "r²SCAN+rVV10", "program": "dft", "energy_above_hull_meV_per_atom": 7, "magnetic_order": "none"}, "notes_on_the_results": {"notes": ["With the coupling any gap is under 0.05 eV in this functional, so there are no band edges to tell of.", "The remaining notes are on the crystal's structure and ground state.", "The crystal lies 7 meV per atom above another structure of this formula, a measured one (COD 1523089) in space group F-43m."]}, "run_times": {"this_property": ["r²SCAN single point, 2 runs (4 atoms): 7 s (100 k-points) and 13 s (405 k-points) on 4 vCPUs (Intel Xeon).", "r²SCAN single point with band energies, 2 runs (4 atoms, 245 k-points): 10 s (bands at 3 k-points) and 23 s (bands at 95 k-points) on 4 vCPUs (Intel Xeon).", "r²SCAN+SOC single point with band energies (4 atoms, 144 k-points, with a search for the band edges over many further k-points): 33 s on 16 vCPUs (Intel Xeon).", "Together these used 12 vCPU-minutes."]}}